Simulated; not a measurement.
{"formula": "V5Se2S2", "space_group": "C2/m", "property": "Bader charges", "method": {"name": "r²SCAN, with Bader's analysis of the density", "program": "our DFT code", "known_error": "In our tests on over 100 crystals, our DFT code's and VASP's mean charges of an element differed by 0.01 e in the median, and by about 0.3 e at most, in perchlorates, where our DFT code's match a calculation with all the electrons."}, "notes": ["Sites are numbered by element in the order of the structure's list, and are given only where an element's atoms differ by 0.05 e or more.", "A Bader charge is not an oxidation state: in a salt it's usually smaller, and in an alloy it also counts how the atoms share the space.", "Our own script averages the atoms' charges, and gives any maximum of the density on a bond between two like atoms of a non-metal or metalloid to those atoms.", "Electrons between the atoms, as in an electride, count as an atom's unless the density has a maximum there.", "The remaining notes are on the crystal's structure and ground state.", "r²SCAN can give a metal moments that are too large, or that the real one lacks, and can choose the wrong order.", "r²SCAN's large moments on V made several metals' volumes over 5% too large in our tests."], "caution": "The crystal's structure or ground state is in some doubt; see the notes after the results.", "structure": {"cell": {"a": 12.967, "b": 3.516, "c": 9.103, "beta": 133.08}, "sites": [["V", "2a", 0, 0, 0], ["V", "4i", 0.3112, 0, 0.6975], ["V", "4i", 0.3813, 0, 0.0777], ["Se", "4i", 0.0626, 0, 0.3463], ["S", "4i", 0.2564, 0, 0.1873]], "relaxed_in": "r²SCAN", "starting_structure": "a calculated one, made by putting other elements into a structure from the Materials Project or the Crystallography Open Database and relaxing it with the learned potential PET-OMat"}, "values": {"mean_charges_e": {"V": 0.96, "Se": -1.12, "S": -1.29}, "charges_of_unlike_sites_e": {"V1": 0.63, "V2": 1.03, "V3": 1.06}, "mean_basin_volumes_Å3": {"V": 11.3, "Se": 25.6, "S": 21.9}}, "ground_state": {"method": "r²SCAN", "program": "our DFT code", "energy_above_hull_meV_per_atom": 83, "magnetic_order": "antiferromagnetic"}, "notes_on_the_results": {"notes": ["The remaining notes are on the crystal's structure and ground state.", "The ground state's bands, in r²SCAN, touch or overlap only slightly, and that functional can close a real gap."]}, "run_times": {"this_property": ["Our DFT code, r²SCAN single point with Bader charges (18 atoms, 288 k-points, spin-polarised): 2.1 min on 16 vCPUs (AMD EPYC)."]}}